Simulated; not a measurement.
{"formula": "Rb2Pu2O5", "space_group": "P4/mmm", "property": "orbital make-up of the electronic states", "method": {"name": "r²SCAN+U (U = 1 eV on Pu), with Löwdin's projections of the states", "program": "dft", "known_error": "We haven't tested it with a U on an f shell, and without a U another choice of orbitals often changes a share by 10 to 60% of itself, and typically moves a centre by 0.1 eV, or by 0.3 for an early metal's d and 0.7 for a metal's p."}, "notes": ["The DFT code projects the states on free atoms' orbitals, made orthogonal by Löwdin's method, and our own script averages over energy, so counts and shares are approximate.", "A shell's centre is the mean energy of the middle 80% of its filled states, over all its element's atoms, and its marks are the means around their 10% and 90% points. Its count includes its share of the bonds, so a formally empty shell has one too.", "What a shell has below the lowest energy that is counted, as in the 2s bands of N, O and F, is left out, so its count can be short.", "Energies are from the valence-band top, and states are counted down to −12 eV, or −17 for Rb 4p. A shell may have gaps between its marks, so its centre is a mean and needn't be a level. Weight in a distant band can pull a mark far out, and the centre too.", "The U lowers the filled states of the shell that it acts on and raises the empty ones, so these figures depend on its size.", "In reality the 5f states of Pu are much changed by spin–orbit coupling and by correlation, which are left out, so their figures are only a rough guide.", "The shares of the highest filled and the lowest empty state are means over any states that are degenerate with them. Those within 0.3 eV can differ, since a flatter band nearby can outweigh that state.", "The rest of the states lies in shells that aren't named, such as most elements' outer s, or in no orbital, as between the atoms. Most metals' empty p shells aren't projected on, so their neighbours' counts and shares take in part of that weight.", "The d shell of Pu is wide enough to take in part of the neighbours' states, so its weight in the filled states can be too high.", "These states are calculated without spin–orbit coupling, which would split Rb 4p.", "The remaining notes are on the crystal's structure and ground state.", "r²SCAN+U can choose the wrong magnetic order, or give one to a crystal that really has none."], "caution": "The crystal's structure or ground state is in some doubt; see the notes after the results.", "structure": {"cell": {"a": 4.33, "c": 9.051}, "sites": [["Rb", "1a", 0, 0, 0], ["Rb", "1b", 0, 0, 0.5], ["Pu", "2h", 0.5, 0.5, 0.2373], ["O", "1c", 0.5, 0.5, 0], ["O", "4i", 0, 0.5, 0.2722]], "relaxed_in": "r²SCAN+U (U = 1 eV on Pu)", "starting_structure": "a calculated one from the Materials Project"}, "values": {"filled_shells": {"Rb 4p": {"electrons_per_atom": 5.9, "centre_eV": -10.69, "lower_mark_eV": -10.9, "upper_mark_eV": -10.4}, "Pu 6d": {"electrons_per_atom": 1.6, "centre_eV": -3.59, "lower_mark_eV": -6.2, "upper_mark_eV": -2.1}, "Pu 5f": {"electrons_per_atom": 4.8, "centre_eV": -1.84, "lower_mark_eV": -3.6, "upper_mark_eV": -0.7}, "O 2p": {"electrons_per_atom": 4.8, "centre_eV": -2.93, "lower_mark_eV": -4.2, "upper_mark_eV": -1.5}}, "shares_within_0.3_eV_of_the_valence_band_top_percent": {"Pu 5f": 64, "O 2p": 31, "Pu 6d": 2, "the rest": 3}, "shares_within_0.3_eV_of_the_conduction_band_bottom_percent": {"Pu 5f": 92, "O 2p": 4, "Pu 6d": 2, "the rest": 2}, "shares_of_the_highest_filled_state_percent": {"Pu 5f": 66, "O 2p": 31, "Pu 6d": 1, "the rest": 2}, "shares_of_the_lowest_empty_state_percent": {"Pu 5f": 96, "Pu 6d": 2, "the rest": 2}}, "ground_state": {"method": "r²SCAN+U", "program": "dft", "energy_above_hull_meV_per_atom": 122, "magnetic_order": "antiferromagnetic"}, "notes_on_the_results": {"notes": ["The highest energy at which Rb 4p holds most of the states is −10.28 eV, and the next band begins 5.45 eV above that.", "The remaining notes are on the crystal's structure and ground state.", "The ground state's moments on plutonium are the spins alone, without the orbital moments that spin–orbit coupling brings. The real moments on plutonium, and their order, may be quite different, or they may vanish.", "An order of the f orbitals strains the crystal by up to 0.6% and shifts atoms by up to 0.06 Å, which is averaged out in the structure that is given.", "The electrons with a U may settle in several states, and this is the lowest that a search found in this cell."]}, "run_times": {"this_property": ["r²SCAN+U single point with density of states (18 atoms, 108 k-points, 507-point k-mesh for the density of states, spin-polarised): 5.1 min on 16 vCPUs (Intel Xeon)."]}}